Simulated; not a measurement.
{"formula": "RaSc2Si3O10", "space_group": "P2_1/m", "property": "relaxed structure and formation energy", "method": {"name": "r²SCAN", "program": "dft", "known_error": "On oxides and halides in our tests, it missed measured formation enthalpies by 0.07 eV per atom and volumes by 1% on average."}, "notes": ["A learned potential took the relaxation's first steps, and DFT finished it. No distortion of lower symmetry was looked for, except any that an order of spins or orbitals brings, so the crystal may be unstable against one.", "The values with spin–orbit coupling rest on a further run, with no atom moved. All the others leave it out.", "The hull is built from a list of measured and predicted phases of these elements, in the same method. Most of those were relaxed by a learned potential and then loosely by DFT, which in a few left the potential's cell as it was.", "In our tests the cohesive energies of 22 transition metals missed by 0.4 eV per atom on average, and a compound carries its elements' errors in proportion.", "A label such as Si1 counts that element's sites, in the structure's order.", "The formation energy is relative to bcc Ra, hcp Sc (ferromagnetic in r²SCAN, unlike the real metal; the moments lower that metal by about 40 meV per Sc atom), diamond Si and O₂ molecules.", "Our list of phases has no other structure of this formula, so none was compared.", "Nearly all the compounds of Ra from which the hull is built are copies of like elements' compounds, so a missing competing phase is likelier than usual.", "Radium has no stable isotope, so this crystal is radioactive.", "The gap in r²SCAN is typically 20 to 30% too narrow, by our tests."], "values": {"formation_energy_eV_per_atom": -3.373, "energy_above_hull_meV_per_atom": 0, "cohesive_energy_eV_per_atom": 6.62, "band_gap_eV": 5.37, "gap_is_direct": false, "least_direct_gap_eV": 5.47, "density_g_per_cm3": 4.6, "volume_Å3_per_atom": 12.64, "magnetic_order": "none", "formation_energy_with_spin_orbit_eV_per_atom": -3.372, "band_gap_with_spin_orbit_eV": 5.36, "least_direct_gap_with_spin_orbit_eV": 5.46, "dimensions_of_bonding": 3, "is_polar": false, "nearest_neighbours_Å": {"Si–O": 1.6, "Sc–O": 2.04, "Ra–O": 2.77}, "neighbours": {"Ra": "10 O (8 at 2.77 to 3.01 and 2 at 3.40 Å) [2 more O at 3.56 Å]", "Sc": "6 O at 2.04 to 2.27 Å", "Si1 and Si2": "4 O at 1.60 to 1.66 Å [SiO₄ tetrahedron, angles 105 to 118°]", "O1 and O2": "1 Si at 1.62 Å, 2 Sc at 2.17 to 2.27 Å and 1 Ra at 2.86 to 3.01 Å", "O3": "1 Si at 1.65 Å, 2 Sc at 2.15 and 2.19 Å and 1 Ra at 3.40 Å", "O4 and O5": "1 Si at 1.60 to 1.62 Å, 1 Sc at 2.04 to 2.05 Å (Si–O–Sc 133 to 140°) and 1 Ra at 2.77 to 2.85 Å", "O6": "2 Si at 1.63 and 1.66 Å (139° apart) and 1 Ra at 2.94 Å"}, "shortest_distances_of_other_pairs_Å": {"Si–Si": 3.07, "Sc–Si": 3.29, "Ra–Si": 3.43, "Sc–Sc": 3.45, "Ra–Sc": 3.84}, "lowest_mixture_of_other_formulas": [{"formula": "Sc2Si2O7", "space_group": "C2/m", "share_of_atoms": 0.516, "formation_energy_eV_per_atom": -3.441, "structure_is_from": "the Materials Project"}, {"formula": "Ra2Si3O8", "space_group": "P2_1/c", "share_of_atoms": 0.406, "formation_energy_eV_per_atom": -3.159, "structure_is_by_analogy": true}, {"formula": "Sc2O3", "space_group": "Ia-3", "share_of_atoms": 0.078, "formation_energy_eV_per_atom": -3.857, "structure_is_from": "the Materials Project"}], "energy_above_that_mixture_meV_per_atom": -14}, "structure": {"cell": {"a": 5.305, "b": 12.046, "c": 6.641, "beta": 107.67}, "sites": [["Ra", "2e", 0.2365, 0.25, 0.4636], ["Sc", "4f", 0.1509, 0.6016, 0.1789], ["Si", "2e", 0.4302, 0.25, 0.0049], ["Si", "4f", 0.3031, 0.5538, 0.7148], ["O", "2e", 0.1248, 0.25, 0.8584], ["O", "2e", 0.6562, 0.25, 0.8872], ["O", "4f", 0.0968, 0.5432, 0.8555], ["O", "4f", 0.1561, 0.6099, 0.4879], ["O", "4f", 0.4597, 0.0591, 0.7071], ["O", "4f", 0.4645, 0.1429, 0.16]], "relaxed_in": "r²SCAN", "before_relaxation": {"source": "a guess, made by putting other elements into another crystal's structure, with its cell estimated from like compounds, by learned potentials and a fit to DFT's volumes", "space_group": "P2_1/m", "cell": {"a": 5.342, "b": 12.081, "c": 6.659, "beta": 107.8}, "sites": [["Ra", "2e", 0.2229, 0.25, 0.4549], ["Sc", "4f", 0.1503, 0.6018, 0.1789], ["Si", "2e", 0.4342, 0.25, 0.0053], ["Si", "4f", 0.3051, 0.5521, 0.7162], ["O", "2e", 0.1295, 0.25, 0.8575], ["O", "2e", 0.6639, 0.25, 0.8923], ["O", "4f", 0.101, 0.5405, 0.8575], ["O", "4f", 0.1578, 0.6078, 0.4886], ["O", "4f", 0.4616, 0.0603, 0.7077], ["O", "4f", 0.4676, 0.1428, 0.1598]]}}, "notes_on_the_results": {"notes": ["Through its 10 O, Ra shares edges with 4 Sc and 4 Si, and corners with 4 Sc and 4 Si. Through its 6 O, Sc shares edges with 2 Ra and 2 Sc, and corners with 2 Ra and 6 Si. Through its 4 O, Si1 shares edges with 2 Ra, and corners with 4 Sc and 2 Si (Si–O–Si 139°). Through its 4 O, Si2 shares an edge with 1 Ra, and corners with 2 Ra, 4 Sc and 1 Si (Si–O–Si 139°).", "The relaxed crystal is itself among the listed phases, one built by analogy with a form of BaSc₂Si₃O₁₀.", "No moments survive from a start with parallel spins.", "The band gap is indirect, from Γ to the zone-boundary point k = (0.5, 0, 0). The least direct gap lies at Γ. Here k is in the reciprocal axes of the conventional cell."]}, "run_times": {"relaxation_and_ground_state": ["The learned potential PET-MAD, first guess at the structure, which DFT may not use (32 atoms): 17 s on 4 vCPUs (Intel Xeon).", "r²SCAN single point, 2 runs (32 atoms): 10 s (96 k-points) and 29 s (24 k-points, spin-polarised) on 16 vCPUs.", "r²SCAN single point (32 atoms, 20 k-points): 24 s on 4 vCPUs (Intel Xeon).", "r²SCAN relaxation (32 atoms, 24 k-points, 8 steps): 34 s on 16 vCPUs (AMD EPYC).", "r²SCAN single point with band energies, 3 runs (32 atoms, 24 k-points): from 8 s (bands at 20 k-points) to 26 s (bands at 10 k-points) on 16 vCPUs, summing to 47 s.", "r²SCAN+SOC single point with band energies (32 atoms, 20 k-points, bands at 13 k-points): 2.6 min on 16 vCPUs (Intel Xeon).", "Together these used 76 vCPU-minutes."]}}